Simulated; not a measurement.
{"material": "amorphous Al₆₄Zr₂₇Si₉ oxide", "family": "amorphous high-κ oxides", "design": {"base": "Al", "second": "Si", "second_percent": 9, "third": "Zr", "third_percent": 27, "fourth": null, "fourth_percent": 0, "nitrogen": 0}, "nominal_atomic_percent": {"Al": 23.88, "O": 62.69, "Si": 3.36, "Zr": 10.07}, "method": "One cell of this glass, which learned potentials quenched from the melt and DFT then relaxed. One cell's values scatter about the glass's. Springs kept the hot anions from pairing. So fast a quench leaves more disorder than a real glass has, and the composition may really crystallise or unmix. VASP then calculated the cells in r²SCAN+rVV10 at one k-point, without spin. A cell counts as relaxed if no force is over 0.15 eV/Å. A learned potential proposes how the ions follow a strain or a field, and directions in which it slides are pinned. That can leave one cell's modulus a fifth too high. The moduli are Voigt's averages, an upper bound. Neighbours are counted within 1.32 times the cation's usual distance to its three nearest anions, and their means are over the cations. The mean bond length averages each kind of bond's median. The formation energy is from the elements' crystals and molecules, whose runs had their own cutoff and k-meshes, with no correction. The electrons' responses are plain r²SCAN's. The spectrum is of independent electrons on a finer mesh, with the empty bands raised by HSE06's shift. Tauc's line is fitted where α is 30,000 to 200,000 per cm, and no gap is given where it ends well below the cells' lowest transitions. The index is at 633 nm, from ε∞ in a finite field, with that spectrum's dispersion.", "check_against_measurements": {"summary": "Against measurements on dense films and bulk glasses of oxides and oxynitrides, this method's mean error, and its root-mean-square error in a change, were: density 1% low and 5% (45 cases); Young's modulus 18% low and 21% (29 cases); index 1% high and 3% (34 cases); dielectric constant κ 3% low and 37% (76 cases); Tauc gap 13% low and 23% (31 cases, and 1 with no value). Over amorphous materials of all sorts, they were 1% high and 2% for 50 bond lengths, and 1% high and 13% for 53 coordination numbers. No formation energy or thermal conductivity was compared.", "properties": {"density": {"bar": "met", "least_change_taken_as_resolved": "12%"}, "Young's modulus": {"bar": "missed, with an error in a change of 21% (23% among films), against a bar of 11% and 64% for predicting no change", "least_change_taken_as_resolved": "26%"}, "refractive index": {"bar": "missed, with an error in a change of 4.1% among films, against a bar of 3.5% and 19% for predicting no change", "least_change_taken_as_resolved": "7%"}, "dielectric constant κ": {"bar": "missed, with an error in a change of 37% (45% among films), against a bar of 15% and 90% for predicting no change", "least_change_taken_as_resolved": "57%"}, "Tauc gap": {"bar": "missed, with an error in a change of 23%, against a bar of 9% and 39% for predicting no change", "least_change_taken_as_resolved": "26%"}, "mean bond length": {"bar": "missed, with an error in a change of 2.7% among films, against a bar of 2% and 22% for predicting no change", "least_change_taken_as_resolved": "4%"}, "mean coordination number": {"bar": "missed, with an error in a change of 13% (15% among films), against a bar of 10% and 69% for predicting no change", "least_change_taken_as_resolved": "17%"}}}, "atoms_in_the_cell": {"Al": 24, "O": 64, "Si": 4, "Zr": 10}, "density_g_per_cm3": 3.822, "youngs_modulus_gpa": 152.154, "mean_coordination": 5.0, "mean_bond_length_angstrom": 1.913, "formation_energy_ev_per_atom": -3.312, "static_dielectric_constant": 10.904, "refractive_index": 1.821, "tauc_gap_ev": 5.472, "bulk_modulus_gpa": 118.495, "shear_modulus_gpa": 59.158, "electronic_dielectric_constant": 3.244, "hse06_gap_between_levels_at_gamma_ev": 5.344, "failures": [], "structure_from_the_learned_potential": {"cubic_cell_side_angstrom": 10.548, "positions_angstrom": {"Al": [[2.296, 8.293, 3.805], [6.822, 8.586, 10.434], [9.841, 3.243, 7.117], [1.509, 5.383, 7.796], [4.305, 4.325, 8.335], [1.685, 5.817, 4.437], [2.087, 3.092, 2.306], [4.538, 4.293, 0.919], [9.655, 1.977, 1.389], [5.677, 3.815, 5.248], [0.611, 0.44, 9.511], [8.278, 10.105, 2.306], [9.507, 2.755, 4.414], [4.454, 7.479, 8.732], [9.28, 0.419, 6.114], [8.117, 0.424, 9.668], [0.376, 0.176, 3.674], [1.587, 3.0, 4.922], [5.463, 1.286, 8.631], [1.713, 3.389, 10.249], [3.448, 0.546, 3.529], [7.387, 6.296, 4.5], [6.657, 5.699, 10.256], [10.077, 8.086, 5.107]], "O": [[6.834, 6.057, 6.392], [5.782, 7.066, 4.049], [3.105, 3.219, 0.835], [9.121, 7.314, 8.454], [8.462, 7.479, 5.338], [5.903, 5.597, 1.431], [3.363, 5.581, 1.482], [9.788, 0.461, 2.374], [5.66, 2.232, 4.676], [5.423, 8.5, 1.076], [2.56, 4.424, 8.884], [3.959, 9.182, 8.668], [6.095, 7.263, 9.345], [5.734, 3.927, 7.158], [2.23, 2.971, 6.549], [3.341, 7.423, 10.139], [9.669, 1.073, 10.248], [5.217, 4.587, 9.838], [9.929, 1.483, 7.332], [7.484, 9.422, 8.932], [7.861, 9.911, 6.358], [0.74, 7.329, 4.022], [3.171, 6.675, 3.839], [4.292, 4.772, 5.076], [8.893, 8.538, 2.654], [7.839, 2.088, 1.396], [4.498, 10.381, 4.733], [8.238, 4.754, 0.466], [1.813, 10.289, 0.032], [1.589, 4.296, 3.574], [8.209, 3.708, 6.762], [0.798, 4.882, 0.14], [10.467, 3.744, 5.529], [0.319, 7.939, 6.634], [1.953, 5.727, 6.146], [5.432, 8.201, 6.786], [8.395, 1.528, 5.017], [4.05, 2.42, 8.366], [2.806, 2.168, 3.651], [0.047, 9.531, 8.713], [2.776, 8.174, 1.957], [9.323, 3.317, 2.798], [10.288, 6.948, 0.989], [0.993, 6.853, 8.916], [0.45, 1.746, 4.348], [1.506, 2.013, 9.057], [1.973, 10.044, 3.589], [7.872, 7.252, 0.498], [5.487, 0.528, 7.046], [8.34, 6.072, 2.883], [5.584, 3.093, 1.761], [10.126, 9.855, 4.964], [0.8, 2.528, 1.196], [7.628, 5.242, 8.776], [4.162, 0.317, 1.969], [2.469, 0.483, 7.238], [7.001, 1.691, 9.296], [7.003, 4.519, 4.255], [4.118, 6.074, 7.719], [7.535, 10.134, 0.678], [3.01, 8.362, 5.53], [4.945, 0.484, 10.16], [10.469, 4.527, 8.196], [6.817, 0.109, 3.093]], "Si": [[2.56, 1.989, 7.761], [7.163, 4.737, 7.326], [0.041, 8.038, 8.176], [8.883, 7.179, 1.816]], "Zr": [[3.904, 9.77, 6.686], [4.302, 6.624, 5.679], [5.968, 1.136, 1.305], [4.696, 7.044, 2.301], [6.438, 0.567, 5.098], [7.418, 8.142, 7.243], [3.566, 9.587, 0.272], [9.594, 5.655, 9.769], [7.48, 4.029, 2.226], [1.877, 6.636, 0.6]]}}, "structure_relaxed_by_dft": {"cubic_cell_side_angstrom": 10.541, "positions_angstrom": {"Al": [[2.29, 8.285, 3.796], [6.824, 8.582, 10.426], [9.843, 3.244, 7.112], [1.516, 5.383, 7.797], [4.305, 4.313, 8.337], [1.666, 5.809, 4.436], [2.085, 3.09, 2.304], [4.537, 4.291, 0.928], [9.647, 1.984, 1.386], [5.667, 3.796, 5.241], [0.613, 0.449, 9.516], [8.274, 10.103, 2.299], [9.497, 2.763, 4.415], [4.461, 7.479, 8.712], [9.271, 0.42, 6.106], [8.113, 0.433, 9.647], [0.373, 0.179, 3.666], [1.588, 2.995, 4.915], [5.472, 1.291, 8.62], [1.712, 3.391, 10.247], [3.442, 0.542, 3.531], [7.38, 6.286, 4.501], [6.657, 5.7, 10.254], [10.057, 8.086, 5.094]], "O": [[6.821, 6.05, 6.396], [5.777, 7.055, 4.056], [3.106, 3.218, 0.835], [9.115, 7.307, 8.451], [8.449, 7.465, 5.34], [5.908, 5.597, 1.433], [3.371, 5.582, 1.483], [9.78, 0.466, 2.366], [5.65, 2.214, 4.665], [5.423, 8.496, 1.063], [2.56, 4.417, 8.878], [3.962, 9.186, 8.672], [6.101, 7.258, 9.336], [5.727, 3.916, 7.154], [2.233, 2.959, 6.539], [3.35, 7.415, 10.123], [9.661, 1.081, 10.243], [5.218, 4.584, 9.838], [9.933, 1.486, 7.314], [7.478, 9.416, 8.924], [7.862, 9.896, 6.36], [0.728, 7.322, 4.018], [3.155, 6.659, 3.833], [4.286, 4.76, 5.066], [8.882, 8.537, 2.657], [7.827, 2.091, 1.382], [4.496, 10.359, 4.723], [8.243, 4.75, 0.47], [1.82, 10.296, 0.035], [1.586, 4.291, 3.57], [8.214, 3.709, 6.754], [0.811, 4.893, 0.138], [10.463, 3.756, 5.522], [0.305, 7.959, 6.624], [1.954, 5.735, 6.146], [5.406, 8.18, 6.811], [8.382, 1.53, 5.011], [4.047, 2.413, 8.364], [2.799, 2.163, 3.652], [0.042, 9.525, 8.733], [2.785, 8.172, 1.956], [9.315, 3.307, 2.794], [10.286, 6.949, 0.989], [0.996, 6.855, 8.901], [0.441, 1.744, 4.353], [1.497, 2.021, 9.058], [1.968, 10.037, 3.589], [7.872, 7.246, 0.497], [5.473, 0.526, 7.037], [8.338, 6.067, 2.887], [5.574, 3.096, 1.78], [10.101, 9.851, 4.944], [0.796, 2.54, 1.19], [7.627, 5.24, 8.773], [4.154, 0.321, 1.969], [2.456, 0.471, 7.253], [7.034, 1.706, 9.213], [6.999, 4.508, 4.259], [4.114, 6.059, 7.719], [7.531, 10.134, 0.671], [3.009, 8.353, 5.517], [4.968, 0.501, 10.156], [10.473, 4.52, 8.194], [6.81, 0.102, 3.087]], "Si": [[2.553, 1.986, 7.763], [7.159, 4.726, 7.324], [0.039, 8.04, 8.171], [8.882, 7.175, 1.819]], "Zr": [[3.894, 9.759, 6.684], [4.285, 6.609, 5.677], [5.957, 1.131, 1.334], [4.696, 7.041, 2.302], [6.438, 0.552, 5.099], [7.406, 8.122, 7.248], [3.574, 9.584, 0.263], [9.587, 5.65, 9.762], [7.474, 4.023, 2.226], [1.877, 6.636, 0.597]]}}, "run_times": ["melt and quench on the learned potential PET-MAD-S 1.6 (with VASP's single points, to correct its pressure), 6 runs (99 to 102 atoms): 3,055 to 7,072 s each on 4 vCPUs (AMD EPYC, Intel Xeon).", "r²SCAN+rVV10 relaxation in VASP, 6 runs (99 to 102 atoms): 198 to 632 s each on 16 vCPUs (AMD EPYC, Intel Xeon).", "r²SCAN response to a field in VASP, 4 runs (99 to 102 atoms): 612 to 1,615 s each on 16 vCPUs (AMD EPYC, Intel Xeon).", "r²SCAN+rVV10 force constants in VASP, 4 runs (99 to 102 atoms): 602 to 703 s each on 16 vCPUs (AMD EPYC).", "r²SCAN+rVV10 elastic constants in VASP, 6 runs (99 to 102 atoms): 716 to 1,384 s each on 16 vCPUs (AMD EPYC).", "HSE06 levels in VASP, 4 runs (99 to 102 atoms): 139 to 316 s each on 16 vCPUs (AMD EPYC).", "r²SCAN optical spectrum in VASP, 4 runs (99 to 102 atoms): 495 to 837 s each on 16 vCPUs (AMD EPYC)."]}